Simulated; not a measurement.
{"formula": "AuSbOS", "space_group": "P2_1", "property": "Mössbauer parameters", "of": {"nucleus": "197Au"}, "method": {"name": "r²SCAN", "program": "dft", "known_error": "Those of linear gold(I) were 11 to 38% too small, and those of square-planar gold(III) up to 1.9 mm/s off, most of all where the measured one is near zero."}, "notes": ["Spin–orbit coupling is left out, which can move the gradients at and beside Au and Sb. In our tests it moved some heavy elements' by next to nothing, and Bi's in Bi₂Se₃ by over half.", "The line was fitted to shifts from −1.47 to +2.45 mm/s, so one outside that range may be further off.", "The remaining notes are on the crystal's structure and ground state.", "In our tests on compounds of Rh, Ir, Pd, Pt or Au with oxygen or a halogen, the gap in r²SCAN was typically 30 to 50% narrower than HSE06's, which may itself be too wide.", "With spin–orbit coupling a gap in r²SCAN is usually too narrow, so it needn't be nearer the real one than the gap without."], "caution": "The crystal's structure or ground state is in some doubt; see the notes after the results.", "values": {"sites": {"Au1": {"isomer_shift_mm_per_s": null, "quadrupole_splitting_mm_per_s": -5.47, "Vzz_1e21_V_per_m2": -51.5, "asymmetry": 0.11, "Vzz_axis": "towards a neighbouring S"}, "Au2": {"isomer_shift_mm_per_s": null, "quadrupole_splitting_mm_per_s": -4.66, "Vzz_1e21_V_per_m2": -43.9, "asymmetry": 0.04, "Vzz_axis": "towards a neighbouring S"}}}, "structure": {"cell": {"a": 6.814, "b": 4.277, "c": 13.51, "beta": 102.5}, "sites": [["Au", "2a", 0.0589, 0, 0.1747], ["Au", "2a", 0.3298, 0.2059, -0.0047], ["Sb", "2a", 0.0282, 0.2358, 0.4083], ["Sb", "2a", 0.4317, 0.3714, 0.7138], ["O", "2a", 0.0142, 0.2018, 0.5553], ["O", "2a", 0.2629, 0.7151, 0.6438], ["S", "2a", 0.2046, 0.1693, 0.8225], ["S", "2a", 0.3538, 0.2556, 0.1675]], "relaxed_in": "r²SCAN", "starting_structure": "a calculated one from the Open Quantum Materials Database"}, "ground_state": {"method": "r²SCAN", "program": "dft", "energy_above_hull_meV_per_atom": 49, "magnetic_order": "none"}, "notes_on_the_results": {"notes": ["The parameters are for atoms at rest. Velocities are for the γ ray of 77.3 keV. The splitting has the sign of eQVzz, for the ground level's tabulated quadrupole moment Q of +547 mb (Stone, IAEA, INDC(NDS)-0833, 2021). A site's number counts its element's sites in the structure's order.", "At Au1 the isomer shift comes out as +2.51 mm/s.", "At Au2 the isomer shift comes out as +1.58 mm/s.", "By Löwdin's projections in the DFT code, Au1's d orbitals hold 9.67 electrons, and dxy + dx²−y² − (dxz + dyz)/2 − dz² is +0.24, with z along the axis of Vzz; Au2's d orbitals hold 9.69 electrons, and dxy + dx²−y² − (dxz + dyz)/2 − dz² is +0.24, with z along the axis of Vzz. These counts move charge from anions to cations, so they compare only between sites with like neighbours, and to about 0.03 electron. A positive imbalance makes Vzz more positive, but uneven p orbitals, which aren't counted, often outweigh it.", "The isomer shift is against a source in Pt, from the density at the nucleus by a straight line that is fitted to the measured shifts of 12 sites. It misses those by nearly a fifth of their range, so the shift isn't given as a value.", "The remaining notes are on the crystal's structure and ground state.", "The crystal's relaxation moved far from the starting structure."]}, "run_times": {"this_property": ["r²SCAN single point with electric field gradients (16 atoms, 120 k-points): 94 s on 4 vCPUs (Intel Xeon).", "r²SCAN single point (16 atoms, 120 k-points): 24 s on 16 vCPUs (AMD EPYC).", "Together these used 13 vCPU-minutes."]}}